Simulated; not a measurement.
{"formula": "AlH2P3O10·2H2O", "space_group": "P2/c", "property": "surface energy and band edges", "of": {"face": "(1 0 0)", "termination": "H, with H at 0.15 Å and 2 O at 0.61 Å beneath it as cut"}, "method": {"name": "r²SCAN+rVV10 on a slab, with HSE06 for the band edges that are marked so", "program": "dft", "known_error": "In our tests on ten faces, ionisation energies were on average 0.4 eV off in HSE06 and 0.8 in r²SCAN, and up to 1.1 and 1.7 too low (MgO), and seven faces' affinities 0.3 and 0.4 eV off on average, and up to 0.9 and 1.2; the surface energy is untested."}, "notes": ["Layers, chains or molecules can stay where the learned potential left them, with forces under the limit, so the outer atoms' moves are unsure.", "The cut breaks only hydrogen bonds, 14.2 H···O (1.45 to 2.07 Å) per nm², for the two new faces together.", "The slab is bare and stoichiometric. A learned potential (PET-OMat) chose its cut and starting positions, from which r²SCAN+rVV10 relaxed it, with its middle held. A reconstruction may have been missed.", "The remaining notes are on the crystal's structure and ground state.", "A real form can lie above another if it is made at high pressure or temperature. DFT can also misrank two forms, as r²SCAN puts rutile above anatase, and hcp Co above bcc.", "The gap in r²SCAN+rVV10 is typically 20 to 30% too narrow, by our tests."], "caution": "Some of these results are doubtful; see the notes after them.", "values": {"surface_energy_J_per_m2": 0.26, "cleavage_energy_meV_per_A2": 33.0, "ionisation_energy_eV": 8.3, "electron_affinity_eV": 1.83, "ionisation_energy_hse06_eV": 9.18, "electron_affinity_hse06_eV": 1.4, "gap_at_face_eV": 6.46, "tensile_surface_stress_averaged_over_directions_N_per_m": -0.2, "outer_atoms_move_out_from_slab_middle_A": {"H": -0.36}}, "structure": {"cell": {"a": 7.781, "b": 4.854, "c": 11.622, "beta": 96.88}, "sites": [["Al", "2a", 0, 0, 0], ["H", "4g", 0.2995, 0.0876, 0.3762], ["H", "4g", 0.4946, 0.3707, 0.1339], ["H", "4g", 0.4755, 0.0565, 0.8627], ["P", "2e", 0, 0.759, 0.25], ["P", "4g", 0.2244, 0.4949, 0.0968], ["O", "4g", 0.0711, 0.0807, 0.8548], ["O", "4g", 0.1487, 0.4381, 0.718], ["O", "4g", 0.1429, 0.3091, 0.5062], ["O", "4g", 0.1917, 0.1953, 0.0723], ["O", "4g", 0.4206, 0.4493, 0.623], ["O", "4g", 0.4107, 0.1131, 0.3481]], "relaxed_in": "r²SCAN+rVV10", "starting_structure": "a measured one from the Crystallography Open Database", "slab": {"atoms": 132, "thickness_A": 23.2, "surface_cell": {"a": 4.85, "b": 11.62, "gamma": 90.0}}}, "ground_state": {"method": "r²SCAN+rVV10", "program": "dft", "energy_above_hull_meV_per_atom": 9, "magnetic_order": "none"}, "notes_on_the_results": {"notes": ["Relaxing moves H atoms by up to 1.5 Å, so the values are of a face that has rearranged, and may no longer end as it was cut.", "The gap is wider than any in our tests, so the band edges may be off by more than in those.", "Another cut of this face gives 0.32 J/m².", "The remaining notes are on the crystal's structure and ground state.", "The crystal lies 9 meV per atom above another structure of this formula, one built by analogy with a form of ScH₆P₃O₁₂, in space group R3c."]}, "run_times": {"this_property": ["The learned potential PET-OMat, first guess at the structure, which DFT may not use (44 atoms): 15 s on 4 vCPUs (AMD EPYC).", "The learned potential PET-OMat, screening and relaxations of candidate slabs, 2 runs: 10 min (at most 128 atoms, 4 faces) and 33 min (at most 200 atoms, 12 faces) on 16 vCPUs (AMD EPYC).", "r²SCAN+rVV10 relaxation in a fixed cell, 4 runs (8 k-points, cell with vacuum): from 56 s (88 atoms, 9 steps) to 66 s (132 atoms, 8 steps) on 16 vCPUs (AMD EPYC), summing to 4.0 min.", "r²SCAN+rVV10 single point, 7 runs: from 10 s (44 atoms, 40 k-points) to 42 s (132 atoms, 10 k-points, cell with vacuum) on 16 vCPUs (AMD EPYC), summing to 2.8 min.", "r²SCAN+rVV10 single point with band energies, 4 runs: from 7 s (44 atoms, 18 k-points, bands at 1 k-point) to 1.9 min (132 atoms, 10 k-points, bands at 18 k-points, cell with vacuum) on 16 vCPUs (AMD EPYC), summing to 3.3 min.", "HSE06 single point, 3 runs: from 17 s (44 atoms, 18 k-points) to 2.2 min (88 atoms, 6 k-points, cell with vacuum) on 16 vCPUs (AMD EPYC), summing to 4.6 min.", "Together these used 15 vCPU-hours.", "These runs were for 2 cuts of its faces together."]}}